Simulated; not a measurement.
{"material": "ZnS₀.₁₈₇₅Se₀.₃₁₂₅Te₀.₅/Al₀.₃₇₅Ga₀.₆₂₅As₀.₃₇₅Sb₀.₆₂₅ on InAs₀.₃₁₂₅P₀.₆₈₇₅(110)", "family": "junctions between semiconductors of different families", "design": {"substrate": "InAs0.3125P0.6875", "face": "110", "first": "ZnS0.1875Se0.3125Te0.5", "second": "Al0.375Ga0.625As0.375Sb0.625"}, "junction": "ZnS₀.₁₈₇₅Se₀.₃₁₂₅Te₀.₅/Al₀.₃₇₅Ga₀.₆₂₅As₀.₃₇₅Sb₀.₆₂₅ on InAs₀.₃₁₂₅P₀.₆₈₇₅(110)", "substrate": "InAs0.3125P0.6875", "face": "110", "method": "VASP 6.6.1, with our DFT code for an unfolding. Each layer is strained to the substrate's lattice and relaxed in r²SCAN+rVV10. Its band edges are HSE06's, plus the shift that spin–orbit coupling gives the valence edge in r²SCAN. A superlattice of the two, relaxed in r²SCAN, lines them up. An alloy's conduction edge is the centre of its lowest unfolded valley. In the second layer, high levels have a lower weight in that centre, which falls to nothing between 1.2 and 1.6 eV above the mean energy of the lower half of the valley's weight. In both layers, the small cell gives only each valley's mean over its equivalent points, which is split as the same strain splits it in the parent crystals, by their HSE06 runs. A parent with no gap, or with no run under this sign of strain, takes a similar crystal's splitting. An alloy's valence edge comes from the centre of its cell's three top levels, split again by the standard three-band formula, with its parents' calculated splitting under this strain and the cell's own strength of spin–orbit coupling. In the first layer, our DFT code unfolded the small cell's top levels in HSE06, to see which belong to Γ. In the first layer, the highest three do.", "check_against_measurements": {"summary": "Against 14 measured junctions between families, the barrier for holes missed by 0.38 eV on average and by up to 0.75. Ten have germanium or its tin alloy as one side, six of them from one laboratory, and all ten steps came out too large in size. Only two join a III–V to a II–VI, and both came out about 0.2 eV too small. The other two, with silicon and copper chloride, came out 0.6 eV too small, and silicon-rich layers were left out of these rules after that was seen. Ten were measured on (001), where the offset depends on the interface's make-up, and all were calculated on (110). Barriers for electrons missed by 0.34 on average, their changes were no better than predicting none, and the gaps weren't scored.", "properties": {"barrier for holes": {"bar": "missed, with values 0.38 eV off on average against a bar of 0.34, though its error in a change is 0.17 where predicting no change has 0.49", "least_change_taken_as_resolved": "0.65 eV"}}, "failed": {"barrier for electrons": "an error in a change of 0.34 eV, against a bar of 0.17 and 0.33 for predicting no change"}}, "limits": "The atoms are at rest and the interfaces abrupt. Each layer is taken as coherent and uniform, whether or not it could be grown so. This method's gaps are mostly too small, by up to about 0.3 eV in cubic III–V compounds, 0.5 in cubic II–VI ones and 0.9 in ZnO, so it can close a narrow gap that is really open. Real interfaces between families mix and dope each other, which is left out. Against the centre of the top levels in cells of 256 atoms, in r²SCAN without spin–orbit coupling, an alloy's valence edge was mostly within 0.04 eV, but up to 0.12 too low in alloys of very unlike anions, whose highest, partly localised level lay up to 0.18 above it. The small cell also mixes the valleys, so the conduction edge can lie 0.3 eV or more above the cell's lowest level, and is then uncertain by about 0.1. The check against measurements was made without the lower weight of high levels or the parents' splitting of the valleys, so it doesn't test those steps.", "definition": "A barrier is the step in energy that a carrier meets in passing from the first layer into the second, as the mean of the superlattice's two interfaces. For electrons it is the second layer's conduction edge less the first's, and for holes the first layer's valence edge less the second's.", "barriers_eV": {"HSE06": {"electrons": 0.184, "holes": -0.719}, "HSE06 with spin–orbit coupling": {"electrons": 0.184, "holes": -0.764}}, "alignment_as_calculated": "of type II, with electrons in the first layer and holes in the second, whose edges lie 0.98 eV apart, though its smaller barrier is near enough to zero for the method's error to change the type", "first_layer": {"material": "ZnS0.1875Se0.3125Te0.5", "cell": "one special quasirandom structure of 32 atoms", "unstrained_a_by_Vegards_law_A": 5.815, "mean_strain_in_plane_percent": 2.29, "strain_along_growth_axis_percent": -1.44, "mean_tensile_stress_in_plane_GPa": 2.7, "mean_bond_lengths_A": {"Zn–S": 2.4, "Zn–Se": 2.493, "Zn–Te": 2.64}, "band_gap_eV": {"HSE06": 1.877, "HSE06 with spin–orbit coupling": 1.743}, "HSE06_valleys_above_conduction_edge_eV": {"Γ": [0.0], "L": [0.79, 0.79, 1.08, 1.08], "X": [1.26, 1.26, 1.19], "Δ": [1.31, 1.31, 1.3]}, "splitting_of_top_two_valence_bands_from_its_parents_under_this_strain_eV": 0.177, "small_cells_own_highest_level_above_the_valence_edge_eV": 0.083, "structure_before_relaxing": {"cell_A": [[8.412, 0.0, 0.0], [0.0, 11.896, 0.0], [0.0, 0.0, 8.113]], "symbols": ["Zn", "S", "Zn", "Te", "Zn", "Se", "Zn", "Te", "Zn", "S", "Zn", "Te", "Zn", "Te", "Zn", "S", "Zn", "Se", "Zn", "Te", "Zn", "Te", "Zn", "Se", "Zn", "Te", "Zn", "Se", "Zn", "Te", "Zn", "Se"], "positions_A": [[0.0, 0.0, 1.014], [0.0, 1.487, 3.042], [2.103, 2.974, 3.042], [2.103, 4.461, 1.014], [0.0, 0.0, 5.071], [0.0, 1.487, 7.099], [2.103, 2.974, 7.099], [2.103, 4.461, 5.071], [0.0, 5.948, 1.014], [0.0, 7.435, 3.042], [2.103, 8.922, 3.042], [2.103, 10.409, 1.014], [0.0, 5.948, 5.071], [0.0, 7.435, 7.099], [2.103, 8.922, 7.099], [2.103, 10.409, 5.071], [4.206, 0.0, 1.014], [4.206, 1.487, 3.042], [6.309, 2.974, 3.042], [6.309, 4.461, 1.014], [4.206, 0.0, 5.071], [4.206, 1.487, 7.099], [6.309, 2.974, 7.099], [6.309, 4.461, 5.071], [4.206, 5.948, 1.014], [4.206, 7.435, 3.042], [6.309, 8.922, 3.042], [6.309, 10.409, 1.014], [4.206, 5.948, 5.071], [4.206, 7.435, 7.099], [6.309, 8.922, 7.099], [6.309, 10.409, 5.071]]}, "structure_after_relaxing": {"cell_A": [[8.412, 0.0, 0.0], [0.0, 11.896, 0.0], [0.0, 0.0, 8.105]], "symbols": ["Zn", "S", "Zn", "Te", "Zn", "Se", "Zn", "Te", "Zn", "S", "Zn", "Te", "Zn", "Te", "Zn", "S", "Zn", "Se", "Zn", "Te", "Zn", "Te", "Zn", "Se", "Zn", "Te", "Zn", "Se", "Zn", "Te", "Zn", "Se"], "positions_A": [[-0.087, 0.121, 1.085], [-0.022, 1.422, 3.083], [2.025, 2.7, 3.047], [2.042, 4.422, 1.062], [0.052, -0.021, 4.995], [-0.032, 1.414, 7.051], [1.975, 2.846, 7.089], [2.056, 4.427, 5.02], [0.004, 6.11, 1.191], [-0.022, 7.529, 3.091], [1.94, 8.922, 3.198], [2.063, 10.476, 1.058], [-0.097, 5.993, 4.906], [-0.02, 7.522, 7.06], [2.084, 9.091, 6.914], [2.047, 10.48, 5.002], [4.316, -0.032, 1.13], [4.226, 1.438, 3.088], [6.386, 2.784, 3.136], [6.364, 4.427, 1.056], [4.137, -0.169, 4.959], [4.227, 1.436, 7.056], [6.428, 2.948, 6.98], [6.374, 4.417, 5.006], [4.196, 5.922, 1.018], [4.221, 7.52, 3.079], [6.464, 8.959, 3.051], [6.368, 10.481, 1.071], [4.322, 5.81, 5.056], [4.224, 7.529, 7.051], [6.326, 9.138, 7.086], [6.353, 10.486, 5.009]]}}, "second_layer": {"material": "Al0.375Ga0.625As0.375Sb0.625", "cell": "one special quasirandom structure of 32 atoms", "unstrained_a_by_Vegards_law_A": 5.952, "mean_strain_in_plane_percent": -0.07, "strain_along_growth_axis_percent": 0.14, "mean_tensile_stress_in_plane_GPa": -0.1, "mean_bond_lengths_A": {"Al–As": 2.482, "Al–Sb": 2.646, "Ga–As": 2.49, "Ga–Sb": 2.629}, "band_gap_eV": {"HSE06": 1.342, "HSE06 with spin–orbit coupling": 1.163}, "HSE06_valleys_above_conduction_edge_eV": {"Γ": [0.0], "L": [0.13, 0.13, 0.12, 0.12], "Δ": [0.28, 0.28, 0.28], "X": [0.34, 0.34, 0.33]}, "splitting_of_top_two_valence_bands_from_its_parents_under_this_strain_eV": 0.006, "small_cells_own_highest_level_above_the_valence_edge_eV": 0.027, "structure_before_relaxing": {"cell_A": [[8.412, 0.0, 0.0], [0.0, 11.896, 0.0], [0.0, 0.0, 8.421]], "symbols": ["Al", "As", "Ga", "Sb", "Ga", "Sb", "Ga", "Sb", "Al", "Sb", "Ga", "Sb", "Al", "Sb", "Ga", "Sb", "Ga", "As", "Al", "Sb", "Ga", "As", "Al", "As", "Al", "As", "Ga", "As", "Ga", "Sb", "Ga", "Sb"], "positions_A": [[0.0, 0.0, 1.053], [0.0, 1.487, 3.158], [2.103, 2.974, 3.158], [2.103, 4.461, 1.053], [0.0, 0.0, 5.263], [0.0, 1.487, 7.368], [2.103, 2.974, 7.368], [2.103, 4.461, 5.263], [0.0, 5.948, 1.053], [0.0, 7.435, 3.158], [2.103, 8.922, 3.158], [2.103, 10.409, 1.053], [0.0, 5.948, 5.263], [0.0, 7.435, 7.368], [2.103, 8.922, 7.368], [2.103, 10.409, 5.263], [4.206, 0.0, 1.053], [4.206, 1.487, 3.158], [6.309, 2.974, 3.158], [6.309, 4.461, 1.053], [4.206, 0.0, 5.263], [4.206, 1.487, 7.368], [6.309, 2.974, 7.368], [6.309, 4.461, 5.263], [4.206, 5.948, 1.053], [4.206, 7.435, 3.158], [6.309, 8.922, 3.158], [6.309, 10.409, 1.053], [4.206, 5.948, 5.263], [4.206, 7.435, 7.368], [6.309, 8.922, 7.368], [6.309, 10.409, 5.263]]}, "structure_after_relaxing": {"cell_A": [[8.412, 0.0, 0.0], [0.0, 11.896, 0.0], [0.0, 0.0, 8.429]], "symbols": ["Al", "As", "Ga", "Sb", "Ga", "Sb", "Ga", "Sb", "Al", "Sb", "Ga", "Sb", "Al", "Sb", "Ga", "Sb", "Ga", "As", "Al", "Sb", "Ga", "As", "Al", "As", "Al", "As", "Ga", "As", "Ga", "Sb", "Ga", "Sb"], "positions_A": [[-0.114, 0.002, 1.175], [-0.033, 1.491, 3.161], [2.109, 2.798, 3.154], [2.147, 4.397, 1.083], [0.009, 0.055, 5.153], [-0.019, 1.482, 7.367], [2.225, 2.884, 7.383], [2.131, 4.408, 5.24], [-0.002, 5.901, 1.05], [-0.025, 7.447, 3.166], [2.225, 8.845, 3.176], [2.131, 10.448, 1.089], [-0.134, 5.835, 5.263], [-0.038, 7.454, 7.366], [2.107, 8.957, 7.358], [2.143, 10.459, 5.23], [4.296, 0.085, 1.063], [4.232, 1.483, 3.163], [6.296, 2.886, 3.254], [6.273, 4.391, 1.076], [4.212, 0.151, 5.264], [4.247, 1.477, 7.374], [6.194, 2.99, 7.26], [6.256, 4.403, 5.224], [4.219, 6.016, 1.175], [4.252, 7.441, 3.17], [6.208, 8.961, 3.081], [6.271, 10.469, 1.099], [4.3, 5.949, 5.163], [4.24, 7.445, 7.369], [6.301, 9.069, 7.476], [6.283, 10.467, 5.244]]}}, "superlattice_before_relaxing": {"cell_A": [[8.412, 0.0, 0.0], [0.0, 11.896, 0.0], [0.0, 0.0, 33.069]], "symbols": ["Zn", "S", "Zn", "Te", "Zn", "Se", "Zn", "Te", "Zn", "S", "Zn", "Te", "Zn", "Te", "Zn", "S", "Zn", "Se", "Zn", "Te", "Zn", "Te", "Zn", "Se", "Zn", "Te", "Zn", "Se", "Zn", "Te", "Zn", "Se", "Zn", "S", "Zn", "Te", "Zn", "Se", "Zn", "Te", "Zn", "S", "Zn", "Te", "Zn", "Te", "Zn", "S", "Zn", "Se", "Zn", "Te", "Zn", "Te", "Zn", "Se", "Zn", "Te", "Zn", "Se", "Zn", "Te", "Zn", "Se", "Al", "As", "Ga", "Sb", "Ga", "Sb", "Ga", "Sb", "Al", "Sb", "Ga", "Sb", "Al", "Sb", "Ga", "Sb", "Ga", "As", "Al", "Sb", "Ga", "As", "Al", "As", "Al", "As", "Ga", "As", "Ga", "Sb", "Ga", "Sb", "Al", "As", "Ga", "Sb", "Ga", "Sb", "Ga", "Sb", "Al", "Sb", "Ga", "Sb", "Al", "Sb", "Ga", "Sb", "Ga", "As", "Al", "Sb", "Ga", "As", "Al", "As", "Al", "As", "Ga", "As", "Ga", "Sb", "Ga", "Sb"], "positions_A": [[8.324, 0.121, 1.085], [8.39, 1.422, 3.083], [2.025, 2.7, 3.047], [2.042, 4.422, 1.062], [0.052, 11.875, 4.995], [8.38, 1.414, 7.051], [1.975, 2.846, 7.089], [2.056, 4.427, 5.02], [0.004, 6.11, 1.191], [8.389, 7.529, 3.091], [1.94, 8.922, 3.198], [2.063, 10.476, 1.058], [8.315, 5.993, 4.906], [8.392, 7.522, 7.06], [2.084, 9.091, 6.914], [2.047, 10.48, 5.002], [4.316, 11.864, 1.13], [4.226, 1.438, 3.088], [6.386, 2.784, 3.136], [6.364, 4.427, 1.056], [4.137, 11.727, 4.959], [4.227, 1.436, 7.056], [6.428, 2.948, 6.98], [6.374, 4.417, 5.006], [4.196, 5.922, 1.018], [4.221, 7.52, 3.079], [6.464, 8.959, 3.051], [6.368, 10.481, 1.071], [4.322, 5.81, 5.056], [4.224, 7.529, 7.051], [6.326, 9.138, 7.086], [6.353, 10.486, 5.009], [8.324, 0.121, 9.19], [8.39, 1.422, 11.188], [2.025, 2.7, 11.152], [2.042, 4.422, 9.167], [0.052, 11.875, 13.101], [8.38, 1.414, 15.156], [1.975, 2.846, 15.194], [2.056, 4.427, 13.125], [0.004, 6.11, 9.296], [8.389, 7.529, 11.196], [1.94, 8.922, 11.303], [2.063, 10.476, 9.163], [8.315, 5.993, 13.011], [8.392, 7.522, 15.165], [2.084, 9.091, 15.019], [2.047, 10.48, 13.107], [4.316, 11.864, 9.235], [4.226, 1.438, 11.193], [6.386, 2.784, 11.241], [6.364, 4.427, 9.161], [4.137, 11.727, 13.064], [4.227, 1.436, 15.161], [6.428, 2.948, 15.085], [6.374, 4.417, 13.111], [4.196, 5.922, 9.124], [4.221, 7.52, 11.184], [6.464, 8.959, 11.156], [6.368, 10.481, 9.176], [4.322, 5.81, 13.161], [4.224, 7.529, 15.156], [6.326, 9.138, 15.191], [6.353, 10.486, 13.114], [8.298, 0.002, 17.385], [8.378, 1.491, 19.372], [2.109, 2.798, 19.364], [2.147, 4.397, 17.293], [0.009, 0.055, 21.363], [8.392, 1.482, 23.577], [2.225, 2.884, 23.593], [2.131, 4.408, 21.45], [8.41, 5.901, 17.26], [8.386, 7.447, 19.376], [2.225, 8.845, 19.386], [2.131, 10.448, 17.299], [8.277, 5.835, 21.474], [8.373, 7.454, 23.576], [2.107, 8.957, 23.568], [2.143, 10.459, 21.44], [4.296, 0.085, 17.273], [4.232, 1.483, 19.374], [6.296, 2.886, 19.464], [6.273, 4.391, 17.286], [4.212, 0.151, 21.474], [4.247, 1.477, 23.585], [6.194, 2.99, 23.47], [6.256, 4.403, 21.434], [4.219, 6.016, 17.385], [4.252, 7.441, 19.381], [6.208, 8.961, 19.291], [6.271, 10.469, 17.309], [4.3, 5.949, 21.374], [4.24, 7.445, 23.58], [6.301, 9.069, 23.687], [6.283, 10.467, 21.454], [8.298, 0.002, 25.814], [8.378, 1.491, 27.801], [2.109, 2.798, 27.794], [2.147, 4.397, 25.723], [0.009, 0.055, 29.792], [8.392, 1.482, 32.006], [2.225, 2.884, 32.022], [2.131, 4.408, 29.879], [8.41, 5.901, 25.69], [8.386, 7.447, 27.805], [2.225, 8.845, 27.815], [2.131, 10.448, 25.729], [8.277, 5.835, 29.903], [8.373, 7.454, 32.006], [2.107, 8.957, 31.997], [2.143, 10.459, 29.869], [4.296, 0.085, 25.703], [4.232, 1.483, 27.803], [6.296, 2.886, 27.893], [6.273, 4.391, 25.716], [4.212, 0.151, 29.903], [4.247, 1.477, 32.014], [6.194, 2.99, 31.9], [6.256, 4.403, 29.863], [4.219, 6.016, 25.815], [4.252, 7.441, 27.81], [6.208, 8.961, 27.721], [6.271, 10.469, 25.739], [4.3, 5.949, 29.803], [4.24, 7.445, 32.009], [6.301, 9.069, 32.116], [6.283, 10.467, 29.884]]}, "superlattice_after_relaxing": {"cell_A": [[8.412, 0.0, 0.0], [0.0, 11.896, 0.0], [0.0, 0.0, 33.069]], "symbols": ["Zn", "S", "Zn", "Te", "Zn", "Se", "Zn", "Te", "Zn", "S", "Zn", "Te", "Zn", "Te", "Zn", "S", "Zn", "Se", "Zn", "Te", "Zn", "Te", "Zn", "Se", "Zn", "Te", "Zn", "Se", "Zn", "Te", "Zn", "Se", "Zn", "S", "Zn", "Te", "Zn", "Se", "Zn", "Te", "Zn", "S", "Zn", "Te", "Zn", "Te", "Zn", "S", "Zn", "Se", "Zn", "Te", "Zn", "Te", "Zn", "Se", "Zn", "Te", "Zn", "Se", "Zn", "Te", "Zn", "Se", "Al", "As", "Ga", "Sb", "Ga", "Sb", "Ga", "Sb", "Al", "Sb", "Ga", "Sb", "Al", "Sb", "Ga", "Sb", "Ga", "As", "Al", "Sb", "Ga", "As", "Al", "As", "Al", "As", "Ga", "As", "Ga", "Sb", "Ga", "Sb", "Al", "As", "Ga", "Sb", "Ga", "Sb", "Ga", "Sb", "Al", "Sb", "Ga", "Sb", "Al", "Sb", "Ga", "Sb", "Ga", "As", "Al", "Sb", "Ga", "As", "Al", "As", "Al", "As", "Ga", "As", "Ga", "Sb", "Ga", "Sb"], "positions_A": [[8.312, 0.055, 1.068], [8.393, 1.316, 3.11], [2.028, 2.588, 3.035], [2.072, 4.357, 1.08], [0.056, 11.79, 5.021], [8.384, 1.34, 7.071], [1.98, 2.773, 7.084], [2.056, 4.34, 4.999], [0.009, 6.064, 1.185], [8.392, 7.463, 3.111], [1.953, 8.851, 3.199], [2.096, 10.434, 1.074], [8.316, 5.914, 4.915], [8.395, 7.448, 7.062], [2.095, 9.01, 6.914], [2.054, 10.403, 5.006], [4.314, 11.957, 0.891], [4.227, 1.332, 3.024], [6.382, 2.659, 3.132], [6.34, 4.371, 1.093], [4.142, 11.656, 4.927], [4.231, 1.359, 7.037], [6.432, 2.873, 6.976], [6.376, 4.329, 4.987], [4.195, 5.892, 0.989], [4.221, 7.446, 3.086], [6.453, 8.886, 3.064], [6.322, 10.426, 1.067], [4.322, 5.726, 5.053], [4.228, 7.439, 7.065], [6.323, 9.059, 7.09], [6.354, 10.412, 5.015], [8.326, 0.046, 9.213], [8.392, 1.35, 11.213], [2.029, 2.632, 11.169], [2.045, 4.343, 9.171], [0.049, 11.787, 13.113], [8.38, 1.343, 15.201], [2.004, 2.806, 15.29], [2.046, 4.336, 13.157], [0.003, 6.029, 9.285], [8.385, 7.448, 11.185], [1.935, 8.84, 11.285], [2.067, 10.402, 9.158], [8.311, 5.91, 13.001], [8.384, 7.524, 15.1], [2.104, 9.125, 15.068], [2.044, 10.405, 13.082], [4.316, 11.799, 9.233], [4.228, 1.362, 11.208], [6.387, 2.714, 11.242], [6.362, 4.35, 9.16], [4.136, 11.637, 13.073], [4.225, 1.357, 15.174], [6.393, 2.912, 15.167], [6.378, 4.327, 13.128], [4.196, 5.85, 9.156], [4.219, 7.433, 11.233], [6.459, 8.883, 11.169], [6.366, 10.406, 9.184], [4.32, 5.706, 13.212], [4.226, 7.497, 15.186], [6.298, 9.18, 15.288], [6.353, 10.409, 13.123], [8.309, 0.092, 17.367], [8.378, 1.596, 19.34], [2.1, 2.918, 19.384], [2.121, 4.443, 17.267], [0.005, 0.127, 21.316], [8.392, 1.549, 23.543], [2.221, 2.955, 23.599], [2.133, 4.496, 21.478], [8.415, 5.973, 17.257], [8.388, 7.507, 19.376], [2.214, 8.909, 19.362], [2.105, 10.493, 17.269], [8.274, 5.904, 21.48], [8.372, 7.532, 23.578], [2.103, 9.037, 23.553], [2.145, 10.534, 21.418], [4.294, 0.031, 17.512], [4.232, 1.598, 19.439], [6.306, 3.001, 19.463], [6.301, 4.443, 17.25], [4.212, 0.237, 21.509], [4.247, 1.556, 23.609], [6.198, 3.063, 23.476], [6.252, 4.484, 21.45], [4.214, 6.034, 17.393], [4.258, 7.508, 19.355], [6.231, 9.031, 19.296], [6.307, 10.53, 17.326], [4.301, 6.035, 21.362], [4.24, 7.531, 23.562], [6.303, 9.15, 23.692], [6.278, 10.542, 21.457], [8.298, 0.083, 25.789], [8.377, 1.558, 27.783], [2.105, 2.871, 27.786], [2.139, 4.473, 25.721], [0.004, 0.121, 29.776], [8.38, 1.525, 31.988], [2.198, 2.912, 31.925], [2.134, 4.505, 29.851], [8.41, 5.987, 25.701], [8.387, 7.526, 27.827], [2.224, 8.928, 27.813], [2.125, 10.523, 25.721], [8.274, 5.911, 29.927], [8.377, 7.451, 32.087], [2.099, 8.936, 31.938], [2.152, 10.539, 29.878], [4.293, 0.154, 25.709], [4.233, 1.56, 27.791], [6.3, 2.96, 27.887], [6.279, 4.47, 25.716], [4.217, 0.254, 29.894], [4.253, 1.558, 31.995], [6.217, 3.046, 31.854], [6.253, 4.489, 29.851], [4.216, 6.085, 25.78], [4.25, 7.521, 27.761], [6.208, 9.035, 27.715], [6.274, 10.549, 25.739], [4.303, 6.045, 29.748], [4.24, 7.439, 31.99], [6.312, 9.041, 32.043], [6.273, 10.54, 29.88]]}, "run_times": ["HSE06 levels of the 32-atom cell in our DFT code (32 atoms): 17 s on 16 vCPUs (AMD EPYC)."]}